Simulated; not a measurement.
{"formula": "K4Sr(CN2)3", "space_group": "Im-3m", "property": "electric field gradients and quadrupole couplings", "method": {"name": "r²SCAN", "program": "dft", "known_error": "In our tests on 74 crystals, 83 quadrupole couplings of various elements lay typically 10% from the measured ones, and within 25% four times in five, though small ones can be far off."}, "notes": ["The gradients are for atoms at rest. Vzz is the tensor's principal value of largest size. A coupling is the size of eQVzz/h, for the isotope's tabulated quadrupole moment Q (Stone, IAEA, INDC(NDS)-0833, 2021).", "The remaining notes are on the crystal's structure and ground state.", "The gap in r²SCAN is typically 20 to 30% too narrow, by our tests."], "structure": {"cell": {"a": 7.778}, "sites": [["K", "8c", 0.25, 0.25, 0.25], ["Sr", "2a", 0, 0, 0], ["C", "6b", 0, 0.5, 0.5], ["N", "12e", 0.3411, 0, 0]], "relaxed_in": "r²SCAN", "starting_structure": "a calculated one, made by putting other elements into a structure from the Materials Project or the Crystallography Open Database and relaxing it with the learned potential PET-OMat"}, "values": {"sites": {"K": {"Vzz_1e21_V_per_m2": 0.36, "asymmetry": 0.0, "isotope": "39K", "quadrupole_coupling_size_MHz": 0.528, "highest_NQR_line_MHz": 0.264}, "Sr": {"Vzz_1e21_V_per_m2": 0.0}, "C": {"Vzz_1e21_V_per_m2": -3.84, "asymmetry": 0.0}, "N": {"Vzz_1e21_V_per_m2": 1.73, "asymmetry": 0.0, "Vzz_axis": "along ⟨100⟩ (towards a neighbouring C)", "isotope": "14N", "quadrupole_coupling_size_MHz": 0.853, "highest_NQR_line_MHz": 0.64}}}, "ground_state": {"method": "r²SCAN", "program": "dft", "energy_above_hull_meV_per_atom": 5, "magnetic_order": "none"}, "notes_on_the_results": {"notes": ["Among the atoms of N, Vzz lies along 3 different directions.", "By Löwdin's projections, N's p orbital along the axis of Vzz holds 1.36 electrons, and the two across it 1.45 each on average. These counts move charge from anions to cations, so they compare only between sites with like neighbours, and to about 0.03 electron. In our tests an imbalance of under 0.2 electron followed the gradient poorly."]}, "run_times": {"this_property": ["r²SCAN single point with electric field gradients (14 atoms, 6×6×6 k-mesh): 6 s on 4 vCPUs (Intel Xeon).", "r²SCAN single point (14 atoms, 6×6×6 k-mesh): 8 s on 4 vCPUs (Intel Xeon).", "Together these used 56 vCPU-seconds."]}}